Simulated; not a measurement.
{"formula": "Sr3GaP3", "space_group": "Cmce", "property": "dielectric response", "method": {"name": "r²SCAN perturbation theory for the field, and r²SCAN+rVV10 finite displacements for the vibrations, at 0 K", "program": "dft", "known_error": "In our tests against measurements, in r²SCAN, electronic permittivities of main-group and closed-shell compounds were typically 4% too high (65 crystals), and static ones under 20 were 4% off (85, mostly measured at room temperature)."}, "notes": ["In our tests on crystals that have gaps under 1.5 eV and no Pb or Bi, the electronic permittivity was up to 40% off.", "The indices and the reflectance, at normal incidence, hold well below the gap and above the vibrations, and the polarisability is by Clausius and Mossotti's relation. A single permittivity is a mean over directions, and the single index and the reflectance follow from the mean electronic permittivity. The principal indices are listed lowest first, and the birefringence is their spread.", "Tensors have x along a and y in the plane of a and b, and a Born tensor is that of the atom at its site's listed position, with a row for each direction of the field. An element's sites are numbered in the structure's order.", "The listed frequencies are harmonic, at Γ and transverse, with each degenerate set given once. Stability away from Γ wasn't calculated."], "caution": "Some of these results are doubtful; see the notes after them.", "structure": {"cell": {"a": 18.733, "b": 6.382, "c": 12.385}, "sites": [["Sr", "8f", 0, 0.1781, 0.1492], ["Sr", "16g", 0.1764, 0.1901, 0.8692], ["Ga", "8d", 0.4138, 0, 0], ["P", "8f", 0, 0.2042, 0.3983], ["P", "16g", 0.1588, 0.2044, 0.6199]], "relaxed_in": "r²SCAN+rVV10", "starting_structure": "a measured one from the Crystallography Open Database"}, "values": {"static_permittivity": 16.1, "electronic_permittivity": 7.63, "ionic_permittivity": 8.49, "refractive_index": 2.76, "principal_refractive_indices": [2.699, 2.758, 2.827], "birefringence": 0.128, "reflectance_below_the_gap": 0.219, "electronic_polarisability_Å3_per_formula_unit": 30.4, "static_permittivity_tensor": [[17.4, 0, 0], [0, 16.1, 0], [0, 0, 14.9]], "electronic_permittivity_tensor": [[7.99, 0, 0], [0, 7.29, 0], [0, 0, 7.61]], "born_charges_e": [{"site": "Sr1", "mean": 2.26, "tensor": [[1.96, 0, 0], [0, 2.38, -0.54], [0, -0.17, 2.44]]}, {"site": "Sr2", "mean": 2.47, "tensor": [[2.62, -0.04, 0.03], [-0.44, 2.43, 0.43], [-0.05, 0.04, 2.35]]}, {"site": "Ga", "mean": 2.02, "tensor": [[2.58, 0, 0], [0, 1.68, -0.36], [0, -0.5, 1.81]]}, {"site": "P1", "mean": -2.85, "tensor": [[-3.15, 0, 0], [0, -2.84, 0.49], [0, 0.52, -2.55]]}, {"site": "P2", "mean": -3.19, "tensor": [[-3.32, -0.29, -0.49], [-0.26, -3.05, -0.28], [-0.5, -0.32, -3.2]]}], "infrared_active_frequencies_cm-1": [53, 76, 76, 88, 93, 98, 102, 108, 109, 117, 128, 140, 146, 160, 166, 168, 175, 176, 183, 187, 194, 209, 215, 221, 279, 295, 301, 303, 308, 331], "permittivity_that_each_adds": [0.09, 0.03, 0.0, 0.08, 0.0, 0.38, 0.01, 0.09, 0.0, 0.0, 0.69, 0.28, 0.45, 0.75, 1.47, 0.02, 0.01, 0.39, 0.02, 0.6, 0.11, 1.17, 0.31, 0.22, 0.42, 0.12, 0.38, 0.16, 0.22, 0.02], "other_optical_frequencies_cm-1": [52, 55, 67, 77, 78, 81, 90, 91, 94, 98, 99, 100, 104, 107, 108, 113, 113, 122, 128, 132, 133, 135, 149, 153, 155, 160, 161, 167, 169, 177, 185, 185, 187, 189, 197, 199, 206, 210, 210, 229, 234, 256, 262, 266, 298, 300, 309, 310, 321, 324, 327], "highest_polar_longitudinal_frequency_cm-1": 338}, "ground_state": {"method": "r²SCAN+rVV10", "program": "dft", "energy_above_hull_meV_per_atom": 0, "magnetic_order": "none"}, "notes_on_the_results": {"notes": ["The least direct gap is only 0.98 eV in r²SCAN+rVV10, whose gaps are usually too narrow, so the electronic permittivity and the figures that grow with it may be too large. In our tests r²SCAN's ε∞ was 7% above measurement in GaAs, but 29% in Cu₂O, whose band edge has d states.", "Of the 8.49 that the ions add to the mean permittivity, 1.47 comes from the vibration at 166 cm⁻¹ (kinetic energy 44% P, 42% Sr and 14% Ga), 1.17 from that at 209 cm⁻¹ (84% P) and 0.75 from that at 160 cm⁻¹ (35% P, 34% Sr and 31% Ga). The lowest vibration that adds 0.1 or more is at 98 cm⁻¹ (80% Sr and 15% Ga), and adds 0.38. The polar vibrations' mean frequency, weighted by what each adds and taken over inverse squares, is 164 cm⁻¹. That leaves out those under 76 cm⁻¹, which together add only 0.09.", "The lowest optical vibration's kinetic energy is 62% Sr, 21% P and 17% Ga, and the highest one's 77% P and 22% Ga.", "The structure's symmetry forbids piezoelectricity.", "The remaining notes are on the crystal's structure and ground state.", "Learned potentials relaxed some other structures of this formula and put them higher, and DFT didn't calculate them, so one may still be lower.", "At its size, the gap in r²SCAN+rVV10 is typically 20 to 40% too narrow, by our tests, and can be under half the real one."]}, "run_times": {"this_property": ["r²SCAN+rVV10 finite-difference Γ-point phonons with their ground state (28 atoms, 45 k-points): 7.4 min on 16 vCPUs (AMD EPYC).", "r²SCAN DFPT permittivity and Born charges with their ground state (28 atoms, 45 k-points, further k-points of its own for the field's response): 3.0 min on 16 vCPUs (AMD EPYC).", "Together these used 2.8 vCPU-hours."]}}